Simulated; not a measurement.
{"formula": "LaPO4", "space_group": "P2_1/c", "property": "relaxed structure and ground state", "method": {"name": "r²SCAN", "program": "dft", "in_general": "The crystal is relaxed with density functional theory in a plane-wave PAW code, using r²SCAN, a meta-GGA functional, with spin. DFT starts from a learned potential's guess (PET-MAD or PET-OMat) where that lies near the starting structure, and from the starting structure too where the guess goes far. A few collinear magnetic orders are tried wherever a moment survives, and the relaxation keeps the starting symmetry unless such an order lowers it. All this is at 0 K, for perfectly ordered crystals, without zero-point energy, spin–orbit coupling, a Hubbard U or long-range dispersion forces."}, "structure": {"cell": {"a": 6.511, "b": 7.098, "c": 8.299, "beta": 126.42}, "sites": [["La", "4e", 0.1818, 0.16, 0.2826], ["P", "4e", 0.3078, 0.6637, 0.1953], ["O", "4e", 0.1172, 0.6694, 0.6194], ["O", "4e", 0.1959, 0.5078, 0.2507], ["O", "4e", 0.3292, 0.6074, 0.0264], ["O", "4e", 0.4187, 0.215, 0.1291]], "relaxed_in": "r²SCAN", "starting_structure": "a measured one from the Crystallography Open Database", "before_relaxation": {"space_group": "P2_1/c", "cell": {"a": 6.503, "b": 7.071, "c": 8.28, "beta": 126.59}, "sites": [["La", "4e", 0.1809, 0.1603, 0.2815], ["P", "4e", 0.3074, 0.6639, 0.1953], ["O", "4e", 0.1165, 0.6685, 0.6201], ["O", "4e", 0.1974, 0.5077, 0.2497], ["O", "4e", 0.327, 0.6071, 0.0252], ["O", "4e", 0.4176, 0.2168, 0.1277]]}}, "values": {"volume_Å3_per_atom": 12.86, "density_g_per_cm3": 5.03, "formation_energy_eV_per_atom": -3.298, "cohesive_energy_eV_per_atom": 6.41, "band_gap_eV": 5.37, "least_direct_gap_eV": 5.39, "magnetic_order": "none"}, "measured": ["Measured at an unlisted temperature: a = 6.503 Å, b = 7.071 Å, c = 8.280 Å and β = 126.59° (Ni et al., American Mineralogist 80, 21, 1995; COD 9001647). The relaxed volume is 1.0% larger. In the measured cell, the relaxed fractional coordinates put every atom within 0.02 Å of its measured place."], "notes_on_the_results": {"notes": ["Relaxed LaPO₄: space group P2_1/c, 24 atoms in the primitive cell, 12.86 Å³ per atom, 5.03 g/cm³", "Neighbours: La has 9 O at 2.48 to 2.79 Å [1 more O at 3.20 Å]. P has 4 O (1 at 1.53, 2 at 1.54 and 1 at 1.55 Å). O1 has 1 P at 1.55 Å and 3 La (1 at 2.61, 1 at 2.69 and 1 at 2.79 Å). O2 has 1 P at 1.54 Å and 2 La at 2.49 and 2.55 Å. O3 has 1 P at 1.54 Å and 2 La at 2.51 and 2.61 Å. O4 has 1 P at 1.53 Å and 2 La at 2.48 and 2.55 Å.", "Formation energy: −3.298 eV per atom, from double hcp La (space group P6_3/mmc), black P (space group Cmce; measured enthalpies usually start from red P or else from white P, which lies higher) and O₂ molecules.", "Cohesive energy: 6.41 eV per atom, from free atoms. The elements' own are La 3.93, P 3.39, O 2.84. The calculated values leave out spin–orbit coupling, which lowers the cohesive energy of this crystal by 0.01 eV per atom, to 6.40. That estimate has only the changes in the elements' own cohesive energies.", "Magnetism: no moments survive from a start with parallel spins.", "Band gap (r²SCAN): 5.37 eV, indirect, from the zone-boundary point k = (0.5, 0, 0) to a point near k = (0.32, 0, −0.37). The least direct gap is 5.39 eV, at the zone-boundary point k = (0.5, 0, 0). Here k is in the reciprocal axes of the conventional cell."]}, "run_times": {"this_calculation": ["r²SCAN single point, 2 runs (24 atoms): 10 s (126 k-points) and 12 s (36 k-points, spin-polarised) on 16 vCPUs (Intel Xeon).", "r²SCAN relaxation (24 atoms, 36 k-points, 6 steps): 25 s on 16 vCPUs (Intel Xeon).", "r²SCAN single point with band energies, 2 runs (24 atoms, 36 k-points): 11 s (bands at 32 k-points) and 13 s (bands at 90 k-points) on 16 vCPUs (Intel Xeon).", "Together these used 19 vCPU-minutes."]}}